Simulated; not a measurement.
{"formula": "ScTaRu2", "space_group": "P4/mmm", "property": "relaxed structure and formation energy", "method": {"name": "r²SCAN", "program": "dft", "known_error": "On alloys and other crystals with few anions or none in our tests, it missed measured formation enthalpies by 0.05 eV per atom and volumes by 1.5% on average. Its competing phases and elements may have used any of our builds. Put on one zero, their energies agreed within 0.13 meV per atom in nine of ten, but about one magnetic run in fifty ended in another state."}, "notes": ["A learned potential took the relaxation's first steps, and DFT finished it. No distortion of lower symmetry was looked for, except any that an order of spins or orbitals brings, so the crystal may be unstable against one.", "The values with spin–orbit coupling rest on a further run, with no atom moved. All the others leave it out.", "The hull is built from a list of measured and predicted phases of these elements, in the same method. Most of those were relaxed by a learned potential and then loosely by DFT, which in a few left the potential's cell as it was.", "In our tests the cohesive energies of 22 transition metals missed by 0.4 eV per atom on average, and a compound carries its elements' errors in proportion.", "The states at the Fermi level are averaged over about 0.1 eV.", "The formation energy is relative to hcp Sc (ferromagnetic in r²SCAN, unlike the real metal; the moments lower that metal by about 40 meV per Sc atom), bcc Ta and hcp Ru."], "structure": {"cell": {"a": 4.482, "c": 3.158}, "sites": [["Sc", "1a", 0, 0, 0], ["Ta", "1c", 0.5, 0.5, 0], ["Ru", "2e", 0, 0.5, 0.5]], "relaxed_in": "r²SCAN", "before_relaxation": {"source": "a calculated one from the Open Quantum Materials Database", "space_group": "P4/mmm", "cell": {"a": 4.498, "c": 3.171}, "sites": [["Sc", "1a", 0, 0, 0], ["Ta", "1c", 0.5, 0.5, 0], ["Ru", "2e", 0, 0.5, 0.5]]}}, "values": {"formation_energy_eV_per_atom": -0.66, "energy_above_hull_meV_per_atom": 20, "cohesive_energy_eV_per_atom": 6.8, "band_gap_eV": 0.0, "states_at_fermi_level_per_eV_per_atom": 0.19, "unenhanced_sommerfeld_coefficient_mJ_per_K2_per_mol_of_atoms": 0.45, "density_g_per_cm3": 11.2, "volume_Å3_per_atom": 15.86, "magnetic_order": "none", "formation_energy_with_spin_orbit_eV_per_atom": -0.665, "band_gap_with_spin_orbit_eV": 0.0, "states_at_fermi_level_with_spin_orbit_per_eV_per_atom": 0.19, "dimensions_of_bonding": 3, "is_polar": false, "nearest_neighbours_Å": {"Sc–Ru": 2.74, "Ta–Ru": 2.74}, "neighbours": {"Sc": "8 Ru at 2.74 Å, 2 Sc at 3.16 Å and 4 Ta at 3.17 Å", "Ta": "8 Ru at 2.74 Å, 2 Ta at 3.16 Å and 4 Sc at 3.17 Å", "Ru": "4 Sc at 2.74 Å, 4 Ta at 2.74 Å and 6 Ru (2 at 3.16 and 4 at 3.17 Å)"}, "lowest_mixture_of_other_formulas": [{"formula": "Sc2TaRu3", "space_group": "Cmmm", "share_of_atoms": 0.75, "formation_energy_eV_per_atom": -0.687, "structure_is_by_analogy": true}, {"formula": "TaRu", "space_group": "P2/m", "share_of_atoms": 0.25, "formation_energy_eV_per_atom": -0.429, "structure_is_from": "our own calculations"}], "energy_above_that_mixture_meV_per_atom": -38}, "notes_on_the_results": {"notes": ["The crystal lies 20 meV per atom above another structure of this formula, one from the Materials Project in space group Fm-3m. That structure has a formation energy of −0.680 eV per atom and 15.9 Å³ per atom, and is listed with 4 atoms in its primitive cell. On its own mesh of k-points, that structure's gap is zero in r²SCAN.", "No lower state came from starting with parallel spins."]}, "run_times": {"relaxation_and_ground_state": ["The learned potential PET-MAD, first guess at the structure, which DFT may not use (4 atoms): 14 s on 4 vCPUs (AMD EPYC).", "r²SCAN single point, 4 runs (4 atoms): from 5 s (504 k-points, light settings) to 8 s (504 k-points, spin-polarised, light settings) on 4 vCPUs (Intel Xeon), summing to 27 s.", "r²SCAN relaxation (4 atoms, 588 k-points, 6 steps): 9 s on 4 vCPUs (Intel Xeon).", "r²SCAN relaxation (4 atoms, 3,328 k-points, 5 steps): 6 s on 16 vCPUs (AMD EPYC).", "r²SCAN single point with band energies (4 atoms, 648 k-points, bands at 312 k-points): 11 s on 4 vCPUs (Intel Xeon).", "r²SCAN single point with density of states (4 atoms, 2,662 k-points): 18 s on 4 vCPUs (Intel Xeon).", "r²SCAN+SOC single point with density of states (4 atoms, 2,662 k-points): 15 s on 16 vCPUs (AMD EPYC).", "Together these used 11 vCPU-minutes."]}}